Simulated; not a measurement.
{"formula": "K2SrZn3F12", "space_group": "R-3m", "property": "magnetic ordering temperature, exchange couplings and magnons", "method": {"name": "r²SCAN linear response, with a classical Monte Carlo", "program": "The DFT code and UppASD 6.0.2", "known_error": "Our tests had too few crystals with such spins to give its error, but a weak ferromagnet's temperature can be over ten times too high."}, "notes": ["These values belong to the calculated collinear order, which may well not be the real one, and another order would have others.", "The spins are turned slightly, with all the electrons free to relax, and the energy is mapped on E = −Σ J e·e over pairs of unit vectors, so a positive J favours parallel spins.", "The response is on a k-mesh of 343 points, with 192 empty bands and a smearing of 0.1 eV.", "The Curie–Weiss temperature is much rougher than an ordering temperature, and can have the wrong sign where couplings compete.", "An element's sites are numbered as they come in the structure.", "The remaining notes are on the crystal's structure and ground state.", "Without a U, r²SCAN can turn an insulating oxide or halide with moments into a metal.", "r²SCAN can give a metal moments that are too large, or that the real one lacks, and can choose the wrong order."], "caution": "Some of these results are doubtful; see the notes after them.", "values": {"curie_temperature_K": null}, "structure": {"cell": {"a": 7.468, "c": 16.203}, "sites": [["K", "6c", 0, 0, 0.3894], ["Sr", "3a", 0, 0, 0], ["Zn", "9d", 0.5, 0, 0.5], ["F", "18h", 0.1266, 0.8734, 0.1435], ["F", "18h", 0.1467, 0.8533, 0.7188]], "relaxed_in": "r²SCAN", "starting_structure": "a calculated one from the Alexandria database"}, "ground_state": {"method": "r²SCAN", "program": "dft", "energy_above_hull_meV_per_atom": 35, "magnetic_order": "ferromagnetic", "kind_of_order_is_decided_in_this_method": false}, "notes_on_the_results": {"notes": ["None of the figures below is given as a value, since its spins lie on molecules or small clusters, whose atoms turn together, and the model takes each atom for a spin of its own.", "An oxide or a halide without a gap is often a false metal, whose couplings can be far from the real crystal's.", "In this calculation it is a metal. Its spins are Zn 0.43 and F2 0.11 μB, with what they induce around them.", "The chief couplings in meV, each with the first atom's number of such neighbours: Zn–F2 +60.6 (2 at 1.87 Å), −0.06 (4 at 3.97 Å), +2.4 (4 at 4.37 Å); F2–F2 +0.7 (2 at 2.95 Å), −0.14 (2 at 3.29 Å), +8.3 (1 at 3.75 Å); Zn–Zn +8.3 (4 at 3.73 Å).", "All of one atom's couplings add up to: Zn +163, F2 +76.1 meV. The model fades them out between 7 and 14 Å, and each sum is of the faded ones, though the chief couplings are given whole.", "In the model this order is stable against every small turn, so no spiral, canting or other order lies lower.", "In a classical Monte Carlo (UppASD) it orders at 109 K, against 448 K in mean field. Moments this small change their size as they turn, which the model leaves out, so the temperatures may be wrong by a factor of two or more. The Curie–Weiss temperature is +352 K.", "Magnons, by UppASD's linear spin-wave theory without anisotropy: their band is 1780 meV wide, and the stiffness D of ħω = Dq² is 241 meV Å², the geometric mean of three principal values that run from 41 to 580. That is an exchange stiffness A of 0.74 pJ/m. The higher magnons would be broadened by the electrons' spin flips. The model holds these small moments at a fixed size, so its magnons may be far off.", "The remaining notes are on the crystal's structure and ground state.", "The magnetic order is undecided, since the lowest states are too close to rank with confidence.", "The ground state's Fermi level lies about 0.3 eV below a gap of about 5.9 eV, with 2 holes between them for every 18 atoms."]}, "run_times": {"this_property": ["r²SCAN single point (18 atoms, 4×4×4 k-mesh, spin-polarised, light settings): 21 s on 4 vCPUs (Intel Xeon).", "r²SCAN single point with exchange couplings (18 atoms, 7×7×7 k-mesh, spin-polarised): 55 min on 16 vCPUs (Intel Xeon).", "UppASD, classical Heisenberg Monte Carlo temperature scan with the model's ground state and spin waves (9 spins and 1,824 couplings per cell, supercells of some thousands of spins): 21 s on 16 vCPUs (Intel Xeon).", "Together these used 15 vCPU-hours."]}}